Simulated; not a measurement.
{"formula": "Ba2In2Bi5", "space_group": "P4/mmm", "property": "orbital make-up of the electronic states", "method": {"name": "r²SCAN+rVV10, with Löwdin's projections of the states", "program": "our DFT code", "known_error": "In our tests on 61 crystals, our DFT code and VASP agreed within 0.05 eV on a centre and 1 point on a share nine times in ten, but another choice of orbitals often changes a share by 10 to 60% of itself, and typically moves a centre by 0.1 eV, or by 0.3 for an early metal's d and 0.7 for a metal's p."}, "notes": ["Our DFT code projects the states on free atoms' orbitals, made orthogonal by Löwdin's method, and our own script averages over energy, so counts and shares are approximate.", "A shell's centre is the mean energy of the middle 80% of its filled states, over all its element's atoms, and its marks are the means around their 10% and 90% points. Its count includes its share of the bonds, so a formally empty shell has one too.", "Energies are from the Fermi level, and states are counted down to −17 eV. A shell may have gaps between its marks, so its centre is a mean and needn't be a level. Weight in a distant band can pull a mark far out, and the centre too.", "Densities of states are of both spins, and are converged to about 5%, except beside narrow peaks and in dips. Those at the Fermi level are averaged over about 0.1 eV, so beside a steep edge they take in its tail.", "The rest of the states lies in shells that aren't named, such as most elements' outer s, or in no orbital, as between the atoms. Most metals' empty p shells aren't projected on, so their neighbours' counts and shares take in part of that weight.", "The empty d shell of Ba is projected on for the shares, and not for the counts.", "The d shell of Ba is wide enough to take in part of the neighbours' states, so its weight at the Fermi level can be too high.", "These states are calculated without spin–orbit coupling, which would split Ba 5p, Bi 6p and In 5p."], "structure": {"cell": {"a": 5.115, "c": 11.552}, "sites": [["Ba", "1a", 0, 0, 0], ["Ba", "1b", 0, 0, 0.5], ["In", "2h", 0.5, 0.5, 0.3805], ["Bi", "1c", 0.5, 0.5, 0], ["Bi", "4i", 0, 0.5, 0.2335]], "relaxed_in": "r²SCAN+rVV10", "starting_structure": "a calculated one from the Alexandria database"}, "values": {"filled_shells": {"Ba 5p": {"electrons_per_atom": 6.0, "centre_eV": -14.03, "lower_mark_eV": -14.4, "upper_mark_eV": -13.2}, "In 5s": {"electrons_per_atom": 1.2, "centre_eV": -5.78, "lower_mark_eV": -9.2, "upper_mark_eV": -2.3}, "In 5p": {"electrons_per_atom": 2.3, "centre_eV": null, "lower_mark_eV": null, "upper_mark_eV": -0.5}, "Bi 6s": {"electrons_per_atom": 1.9, "centre_eV": -10.69, "lower_mark_eV": -12.1, "upper_mark_eV": -6.2}, "Bi 6p": {"electrons_per_atom": 3.4, "centre_eV": -2.33, "lower_mark_eV": -5.5, "upper_mark_eV": -0.5}}, "states_at_the_fermi_level_per_eV_per_atom": 0.58, "mean_states_per_eV_per_atom_in_ranges_from_the_fermi_level": {"−1.5 to 0 eV": 0.56, "−0.3 to 0 eV": 0.59, "0 to 0.3 eV": 0.47, "0 to 1.5 eV": 0.43}, "shares_at_the_fermi_level_percent": {"Bi 6p": 61, "In 5p": 15, "Ba 5d": 13, "Bi 6s": 5, "In 5s": 1, "the rest": 4}, "states_at_the_fermi_level_per_eV_per_atom_of_its_element": {"Ba 5d": 0.35, "In 5s": 0.036, "In 5p": 0.4, "Bi 6s": 0.055, "Bi 6p": 0.63}}, "ground_state": {"method": "r²SCAN+rVV10", "program": "our DFT code", "energy_above_hull_meV_per_atom": 62, "magnetic_order": "none"}, "notes_on_the_results": {"notes": ["Part of In 5p lies far down, among the s bands, which pull its lower mark down to −11.2 eV, and can pull its centre too, which comes out at −3.45 eV, so neither is given as a value.", "Within 1.5 eV of the Fermi level the density of states, per eV and atom and averaged over about 0.1 eV, is highest (0.61) at −0.10 eV. Within 1.5 eV of the Fermi level it is lowest (0.30) at +0.75 eV."]}, "run_times": {"this_property": ["Our DFT code, r²SCAN+rVV10 single point with density of states, 2 runs (9 atoms, 147 k-points, 1,014-point k-mesh for the density of states): 17 to 25 s each on 16 vCPUs (AMD EPYC).", "Of these, the runs added for the analysis of the shells (methods run: r²SCAN+rVV10) used 6.7 vCPU-minutes.", "Of these, the runs added for the analysis of the Fermi level (methods run: r²SCAN+rVV10) used 4.5 vCPU-minutes.", "A calculation may also rest on runs that weren't added for it."]}}